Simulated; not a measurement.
{"formula": "Y3TaO7", "space_group": "C222_1", "property": "doping limits", "method": {"name": "r²SCAN supercells of the charged native defects, at one k-point, corrected for their size, and set against HSE06's band edges", "program": "VASP 6.6.1, with our DFT code for the band edges and the permittivity, and pydefect 0.10.1 for the correction", "known_error": "Where two crystals' limits differed by 0.75 eV or more, the one with the lower value had reached the higher measured carrier density in 26 of 26 p-type pairs, mostly against three oxides, and 36 of 47 n-type ones, and in wide gaps the limits can be too hopeful by 0.7 eV or more."}, "notes": ["The limits are from vacancies of Y, Ta and O; interstitial Y, Ta and O; the antisites O on Y, O on Ta, Y on O, Ta on O, Ta on Y and Y on Ta. Of the sites of O, only three were calculated. Net charges are in brackets, with any spin. With its electrons paired, each is taken at its usual charges, or, if it has none, at growing charges of both signs, up to one that is too great for it, and beyond 4 only as far as its ions' full charges lead. Unpaired electrons are tried where one of those states has a level for them. A listed state needn't be the defect's stable one anywhere in the gap, and at a high charge may include carriers that the host traps beside it. The supercell has 66 atoms, and its images lie 9.8 Å apart. There, at one mean-value k-point, away from Γ, VASP relaxed 131 defect structures with PBEsol, and then, with r²SCAN, each defect's best at each charge that it held. A relaxation stops, often at its first step in the second functional, once it is predicted to gain under 4 meV more in the first or 8 meV in the second, and that gain is counted. One that runs out of steps may have up to 50 meV left. The size correction (after Kumagai and Oba) uses a static permittivity of 22 to 24 by axis.", "A limit is the Fermi level at which the first of these native defects costs nothing, and says nothing of whether a dopant dissolves or is shallow.", "The remaining notes are on the crystal's structure and ground state.", "In a wide-gap oxide of Ti, V, Nb, Ta, Mo or W, the gap in r²SCAN is typically 0 to 15% below the measured edge of absorption, by our tests."], "caution": "Some of these results are doubtful; see the notes after them.", "structure": {"cell": {"a": 7.505, "b": 10.491, "c": 7.432}, "sites": [["Y", "4a", -0.0324, 0, 0], ["Y", "8c", 0.2328, 0.2675, 0.2579], ["Ta", "4a", 0.4982, 0, 0], ["O", "4b", 0, 0.1396, 0.25], ["O", "4b", 0, 0.433, 0.25], ["O", "4b", 0, 0.8712, 0.25], ["O", "8c", 0.1804, 0.3717, 0.5425], ["O", "8c", 0.2046, 0.3772, 0.9755]], "relaxed_in": "r²SCAN", "starting_structure": "a measured one from the Crystallography Open Database"}, "values": {"host_band_gap_eV": 5.15, "p_type_limit_above_valence_band_eV": 1.33, "n_type_limit_below_conduction_band_eV": 0.99, "growth_for_these_limits": "the best for each doping"}, "ground_state": {"method": "r²SCAN", "program": "our DFT code", "energy_above_hull_meV_per_atom": 0, "magnetic_order": "none"}, "notes_on_the_results": {"notes": ["Aligned by the mean electrostatic potential, HSE06's valence-band top lies 0.73 eV below r²SCAN's, and its conduction-band bottom 0.34 eV above r²SCAN's, whose gap is 4.08 eV with the supercell's settings. These values leave out spin–orbit coupling, which narrows the ground state's gap by 0.07 eV. HSE06 can make a gap this wide too narrow, and both limits too hopeful. In our tests the limits were up to 0.7 eV too hopeful in main-group oxides and nitrides, and the gaps fell shortest in salts, while those of titanates and a tantalate were about right. The chemical potentials are bounded by the crystal's competing phases, calculated in our DFT code with r²SCAN at 0 K, and by O₂ at 1000 K and 1 bar, with free energies from CODATA and the NIST-JANAF tables. Any lower form of its own formula is ignored.", "p-type limit: 1.33 eV, counted from the valence-band top into the gap. With the Fermi level there, the O vacancy (2+) costs nothing. This is in the growth that favours p-type doping most, with chemical potentials, counted from the elements at 0 K, of −8.03 eV for Y, −9.08 eV for Ta and −1.10 eV for O, in equilibrium with O₂ gas at 1000 K and 1 bar and solid Y₂O₃ from the Materials Project.", "In that growth, with the Fermi level at the valence-band top, the formation energies, in the order in which the donors would pin it, are −2.66 eV for the O vacancy (2+), −2.55 eV for Ta on Y (2+), −4.46 eV for interstitial Ta (5+), −3.85 eV for Ta on O (7+), −1.53 eV for interstitial Y (3+), −1.89 eV for Y on O (5+), −2.11 eV for Ta on O (6+, spin 1/2), −1.01 eV for interstitial Ta (4+, spin 1/2), −0.37 eV for Ta on O (5+), 0.47 eV for Y on O (4+, spin 1/2), 2.90 eV for Ta on O (4+, spin 1/2), 3.16 eV for Y on O (3+), 4.65 eV for O on Ta (4+, spin 1/2), 4.18 eV for O on Ta (3+, spin 1), 1.48 eV for Ta on Y (+, spin 1/2), 4.15 eV for O on Y (2+, spin 3/2), 6.35 eV for Ta on O (3+, spin 1), 4.75 eV for O on Ta (2+, spin 1/2), 7.24 eV for Y on O (2+, spin 1/2), 9.97 eV for Ta on O (2+, spin 1/2), 5.23 eV for O on Y (+), 6.35 eV for O on Ta (+, spin 1), 11.17 eV for Y on O (+) and 13.64 eV for Ta on O (+). Where a defect costs more at a greater charge, by these energies it never takes that charge with the Fermi level in the gap. For a lower form of Ta on O (7+) there is only a rough estimate from PBEsol, by which it would pin the Fermi level later. Around the O vacancy (2+), one O atom nearby moves 1.7 Å, to lie between two empty sites, and then has 1 Ta at 1.87 Å.", "n-type limit: 0.99 eV, counted from the conduction-band bottom into the gap. With the Fermi level there, interstitial O (2−) costs nothing. This is in the growth that favours n-type doping most, with chemical potentials, counted from the elements at 0 K, of −2.58 eV for Y, 0.00 eV for Ta and −4.73 eV for O, in equilibrium with elemental Ta and solid Y₂O₃ from the Materials Project.", "In that growth, with the Fermi level at the conduction-band bottom, the formation energies, in the order in which the acceptors would pin it, are −1.99 eV for interstitial O (2−), −1.72 eV for Y on Ta (2−), −1.62 eV for O on Y (5−), −0.92 eV for the Y vacancy (3−), −0.86 eV for the Ta vacancy (5−), 1.72 eV for O on Y (4−, spin 1/2), 2.35 eV for Ta on O (4−, spin 1/2), 2.47 eV for the Ta vacancy (4−, spin 1/2), 2.85 eV for Y on O (4−, spin 1/2), 2.48 eV for Ta on O (3−), 5.01 eV for O on Ta (5−), 3.12 eV for Y on O (3−, spin 1), 4.34 eV for O on Y (3−), 3.19 eV for the Y vacancy (2−, spin 1/2), 3.37 eV for Ta on O (2−, spin 1/2), 3.62 eV for Y on O (2−, spin 1/2), 7.36 eV for O on Ta (4−, spin 1/2), 2.15 eV for interstitial O (−, spin 1/2), 10.12 eV for O on Ta (3−), 3.71 eV for Ta on O (−), 7.98 eV for O on Y (2−, spin 1/2), 4.97 eV for Y on O (−), 13.08 eV for O on Ta (2−, spin 1/2), 11.15 eV for O on Y (−) and 16.75 eV for O on Ta (−, spin 1). For O on Ta (7−) there is only a rough estimate from PBEsol, by which it would pin the Fermi level later. Interstitial O (2−) has 2 Ta at 2.05 Å, 2 Y at 2.34 Å and 5 O at 2.33 to 2.50 Å.", "O on Y (3+) is left out, since it doesn't hold that charge here, and takes electrons from the valence band or from distant atoms. Whether a defect holds a charge was tested only in PBEsol or r²SCAN, so a state that is left out might be held with the Fermi level between r²SCAN's band edge and HSE06's. A hole or an electron in a wide orbital that is made of a band's own states is taken to move with that band's edge from r²SCAN to HSE06. The formation energies above include that change, which is 0.73 eV for O on Ta (4+, spin 1/2).", "Another form of this crystal is 1 meV per atom lower, so this one may be unstable to a distortion that this supercell can't hold."]}, "run_times": {"this_property": ["Our DFT code, r²SCAN single point (22 atoms, 36 k-points): 15 s on 4 vCPUs (AMD EPYC).", "Our DFT code, HSE06 single point with band energies (22 atoms, 3×3×3 k-mesh, bands at 4 k-points): 82 s on 16 vCPUs (AMD EPYC).", "Our DFT code, r²SCAN single point with band energies (22 atoms, 64 k-points, bands at 4 k-points): 20 s on 4 vCPUs (AMD EPYC).", "Our DFT code, r²SCAN DFPT Γ-point phonons, permittivity and Born charges with their ground state (22 atoms, 36 k-points, further k-points of its own for the field's response): 81 s on 16 vCPUs (AMD EPYC).", "pydefect, finite-size charge corrections, 185 runs: 2 to 4 s each on 4 vCPUs, summing to 7.8 min.", "Its runs, timed or not, include those on the perfect crystal, and any on an element, but not those behind its hull of competing phases."]}}